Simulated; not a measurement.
{"formula": "ZnS", "space_group": "P3m1", "property": "point defect", "of": {"defect": "Cu on Zn's site", "site": ["Zn", "1b", "1/3", "2/3", 0.7502]}, "method": {"name": "HSE06 supercell at one k-point, with the atoms held where r²SCAN left them after a search in PBEsol, and corrected for its size", "program": "VASP 6.6.1, with our DFT code for the band gap and the permittivities, and pydefect 0.10.1 for the correction", "known_error": "Twelve levels of V to Ni in five semiconductors, none an oxide or halide, lay 0.2 eV too near the valence band on average and up to 0.75."}, "notes": ["Where Cu has a partly filled d or f shell, its levels are less sure, since its structures and spins come from semilocal functionals, and a hybrid too can misplace such a shell.", "Only the nearest neighbours are listed, so longer bonds may be left out.", "The remaining notes are on the crystal's structure and ground state.", "The gap in r²SCAN is typically 20 to 30% too narrow, by our tests."], "caution": "Some of these results are doubtful; see the notes after them.", "values": {"host_band_gap_eV": 3.38, "stable_charges": [0, -1], "transition_levels": [{"charges": "0/-1", "above_valence_band_eV": 1.09, "below_conduction_band_eV": 2.29}]}, "measured": ["Measured on ZnS (phase not stated): defect level above the valence band 1.2 eV (for Cu, acceptor, approximate).", "Measured on ZnS (phase not stated): defect level above the valence band 1.3 eV (for Cu, acceptor, approximate).", "Measured on ZnS (phase not stated): defect level above the valence band 1250 meV (for Cu, acceptor).", "Measured on ZnS (phase not stated): defect level above the valence band 1250 meV, or 1.25 eV (for Cu, acceptor)."], "structure": {"cell": {"a": 3.81, "c": 24.91}, "sites": [["Zn", "1a", 0, 0, 0], ["Zn", "1a", 0, 0, 0.2504], ["Zn", "1a", 0, 0, 0.6253], ["Zn", "1b", "1/3", "2/3", 0.1251], ["Zn", "1b", "1/3", "2/3", 0.3755], ["Zn", "1b", "1/3", "2/3", 0.7502], ["Zn", "1c", "2/3", "1/3", 0.5004], ["Zn", "1c", "2/3", "1/3", 0.8751], ["S", "1a", 0, 0, 0.0937], ["S", "1a", 0, 0, 0.3442], ["S", "1a", 0, 0, 0.719], ["S", "1b", "1/3", "2/3", 0.2189], ["S", "1b", "1/3", "2/3", 0.4691], ["S", "1b", "1/3", "2/3", 0.8439], ["S", "1c", "2/3", "1/3", 0.594], ["S", "1c", "2/3", "1/3", 0.9688]], "relaxed_in": "r²SCAN", "starting_structure": "a calculated one from the Materials Project"}, "ground_state": {"method": "r²SCAN", "program": "our DFT code", "energy_above_hull_meV_per_atom": 0, "magnetic_order": "none"}, "notes_on_the_results": {"notes": ["Charges from +1 to −3 were calculated, in a supercell of 112 atoms whose images lie 10.1 Å apart. There, at one mean-value k-point, away from Γ, VASP relaxed 18 defect structures with PBEsol, and then, with r²SCAN, the best at each charge that the defect held. A relaxation stops, often at its first step in the second functional, once it is predicted to gain under 4 meV more in the first or 8 meV in the second, and that gain is counted. One that runs out of steps may have up to 50 meV left. The size correction (after Kumagai and Oba) uses a static permittivity of 8.5 to 8.6 by axis. Of three sites it is on the one that is lowest at a charge of −1, by 0.01 and 0.02 eV in PBEsol. Its other charges were started only there, and on another site its levels may differ. Of the eight sites that Zn has, only three were calculated.", "VASP then ran HSE06 on three of the defect's structures and on the perfect cell, with the atoms held. Those are the states that were stable in r²SCAN or might become so, with any other spin that lay lowest in PBEsol but that neither of the two could hold, and the hybrid hasn't tested any other charge. The valence-band top is the perfect cell's highest level, moved by r²SCAN's step from its k-point to the true top, and the gap of 3.4 eV is HSE06's by our DFT code.", "As the Fermi level rises through the gap, the defect's charge goes from 0 to −1. (0/−1) lies 1.09 eV above the valence-band top and 2.29 eV below the conduction-band bottom. No positive state was found to be stable in the gap (though the crossing (+1/0) lies only 0.03 eV inside the valence band).", "Counting from the valence-band top, the study from r²SCAN's energies, in the same gap, has (0/−1) at 1.20 eV.", "At a charge of −1, it has 4 S at 2.30 Å, where Zn had 4 S at 2.33 Å. At a charge of 0, with one unpaired electron and 59% of the atoms' spin on one Cu, it has 4 S at 2.28 to 2.31 Å, where Zn had 4 S at 2.33 Å.", "HSE06 often makes so wide a gap too narrow, by a few tenths of an eV or, in the widest, by over 2 eV, so levels may lie further from one edge or both than is given, and one just inside the true gap may be missed.", "Another form of this crystal is 1 meV per atom lower, so this one may be unstable to a distortion that this supercell can't hold."]}, "run_times": {"this_property": ["Our DFT code, r²SCAN single point (16 atoms, 36 k-points): 10 s on 4 vCPUs (AMD EPYC).", "Our DFT code, HSE06 single point (16 atoms, 36 k-points): 42 s on 16 vCPUs (AMD EPYC).", "Our DFT code, r²SCAN single point with band energies (16 atoms, 144 k-points, bands at 4 k-points): 22 s on 4 vCPUs (AMD EPYC).", "Our DFT code, r²SCAN DFPT Γ-point phonons, permittivity and Born charges with their ground state (16 atoms, 98 k-points, further k-points of its own for the field's response): 89 s on 16 vCPUs (AMD EPYC).", "pydefect, finite-size charge corrections, 20 runs: 2 to 3 s each on 4 vCPUs, summing to 51 s.", "Its runs, timed or not, include those on the perfect crystal, and the semilocal search for the defect's structures."]}}